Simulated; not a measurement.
{"material": "amorphous SiO₂/largely crystalline HfO₂ with an oxide layer of 50% Li and 50% Lu", "family": "dipole layers between amorphous silica and largely crystalline hafnia", "design": {"dopant": "Li", "codopant": "Lu", "share": 50}, "added_cations_1e14_per_cm2": {"Li": 3.63, "Lu": 3.63}, "method": "Learned potentials made this structure. NEP89 quenched the two films, and PET-MAD relaxed them, and then, with every mass set to 25 u, melted the middle of the stack at 5000 K, held it at 3200 K for 4.5 ps, cooled it to 1400 K in 9 ps and then to 100 K, and relaxed it. r²SCAN at 500 eV (PAW, Γ point, dipole correction) then relaxed it for up to 12 steps, towards 0.12 eV/Å. Atoms tagged 0 stayed where the potentials put them, and those tagged 2 moved as one body. The undoped stacks' and crystalline oxides' values were calculated beforehand in the DFT code, with the same PAW files. A threshold shift is the vacuum step of a blank, which is the same stack with a layer of HfO₂, less this stack's.", "check_against_measurements": "This method missed its check: for six elements, differences between mean shifts were 0.32 V off, where 0.25 was allowed and predicting no change gives 0.44. That supports a large change's direction, and not its size. The other quantities are unchecked. No measured shift was compared for Li. No measured shift was compared for Lu.", "limits": "There is no silicon channel, gate metal or fixed charge, and the layer was put at the interface by hand. The potentials have no explicit long-range electrostatics. PET-MAD's energies favour large dipoles more than r²SCAN's do, so it probably exaggerates differences between layers. The slab's free faces can set its gap. The melt's height is fixed by an assumed volume for each oxide, which the added thickness mostly repeats.", "note": "This is one small glass. Its step scatters from glass to glass by 0.6 to 1.2 V, depending on the layer, so only the mean of many is a prediction. A state's shares are as the DFT code divides it among the atoms, and another division would give other shares.", "zero_of_the_shifts": "The blank only adds HfO₂ to HfO₂, which should shift nothing, yet its vacuum step lies 0.26 ± 0.05 V from that of the stack with no layer, for an unknown cause. So the zero of these shifts is unsure by about that much, and those from the blank were mostly more negative than the measured ones.", "threshold_shift_of_all_cells_V": {"mean": -0.632, "standard_error": 0.084, "cells": 128, "mean_from_the_stack_with_no_layer": -0.367}, "r2SCAN": {"vacuum_step_hafnia_less_silica_eV": 0.981, "slab_gap_eV": 3.489, "highest_filled_state_shares": {"O": 0.96, "Si": 0.0, "Hf": 0.04, "Lu": 0.0, "Li": 0.0}, "lowest_empty_state_shares": {"O": 0.71, "Si": 0.25, "Hf": 0.0, "Lu": 0.0, "Li": 0.04}, "threshold_shift_V": -2.877, "largest_force_left_eV_per_angstrom": 0.087, "dopants": {"Li": {"effective_coordination_number": 3.18, "oxygen_bond_angstrom": 2.004, "share_of_its_oxygens_on_Si": 0.69, "share_of_its_oxygens_on_Hf": 0.38}, "Lu": {"effective_coordination_number": 4.83, "oxygen_bond_angstrom": 2.163, "share_of_its_oxygens_on_Si": 0.5, "share_of_its_oxygens_on_Hf": 0.5}}, "Si_O_Si_bridges": 42, "oxygens_on_one_Si": 12, "O_O_bonds": 0}, "structure_from_the_learned_potentials": {"cell_angstrom": [10.5, 10.5, 28.0], "elements": "O O O O Si Si O Si Si Si Si O O Si O O O O Si O O O Si O O O Si Si O Si Si Si Si O O O O Si O O O Si O Si O O O O Si O O O O O O Si Si O Si O O O O O Si O O O O Si O O Hf O O O O O O O O O O O O O O Hf O Hf O Hf O O Hf O O O O O Hf Hf O Hf O O O O O Hf O Hf Hf Hf O Hf O Hf O Hf O O O O O O Hf Hf Hf O Hf O O O Hf Hf Hf O O O O Hf Hf O Lu Li O Li Lu O O O O O O Lu Li Li Lu O", "tags": "1110011010111111010010010010010001010111011110111000001101001110101001011121111211222112221122121211212122222221122212121212111222121121211211121111111111111111", "positions_angstrom": [[1.531, 4.815, 11.085], [9.02, 7.27, 10.452], [1.213, 3.675, 13.506], [1.158, 9.436, 7.159], [10.282, 9.322, 7.965], [8.117, 6.506, 11.621], [7.46, 0.09, 11.793], [3.871, 9.848, 6.473], [1.316, 3.454, 11.96], [7.702, 5.45, 6.424], [4.071, 0.074, 9.36], [4.423, 6.942, 11.089], [0.995, 7.002, 9.872], [3.486, 9.099, 14.665], [5.632, 8.935, 12.315], [10.341, 2.898, 11.459], [6.388, 6.367, 6.225], [2.176, 0.665, 13.039], [8.786, 3.986, 8.818], [4.925, 8.612, 6.303], [10.209, 4.725, 9.097], [4.45, 1.598, 8.794], [5.206, 7.167, 6.986], [9.581, 0.857, 13.892], [5.641, 7.363, 8.551], [8.546, 9.056, 5.385], [4.76, 7.596, 12.626], [4.771, 2.083, 7.281], [7.656, 3.997, 5.69], [1.098, 5.398, 9.664], [1.164, 9.407, 5.547], [3.706, 4.853, 7.881], [9.131, 0.048, 5.788], [4.758, 4.986, 9.202], [3.899, 6.18, 6.946], [8.132, 3.437, 10.18], [9.299, 10.493, 7.418], [8.844, 3.498, 11.687], [4.434, 10.461, 14.518], [4.266, 8.302, 15.86], [9.624, 7.906, 7.504], [5.47, 0.858, 15.413], [3.412, 8.219, 13.286], [8.3, 1.814, 14.199], [5.461, 10.019, 9.965], [0.422, 7.996, 5.139], [2.904, 0.177, 10.459], [6.831, 6.171, 10.596], [5.374, 6.399, 9.913], [3.931, 3.467, 7.049], [6.352, 2.299, 7.149], [4.395, 0.877, 6.238], [0.125, 0.099, 5.081], [2.744, 9.601, 5.288], [8.592, 9.077, 15.185], [3.115, 1.04, 11.86], [9.46, 7.758, 5.869], [0.066, 8.647, 12.052], [7.792, 2.586, 6.495], [8.871, 6.288, 5.649], [8.811, 5.099, 12.016], [8.032, 2.763, 12.864], [8.002, 7.475, 12.874], [8.246, 1.367, 5.506], [5.91, 10.33, 11.557], [8.867, 2.793, 7.707], [2.674, 2.607, 11.421], [2.251, 5.004, 8.58], [7.91, 5.144, 8.03], [10.48, 8.078, 10.594], [3.472, 9.816, 8.061], [10.408, 9.335, 9.541], [3.558, 2.642, 17.31], [10.128, 7.62, 17.184], [1.408, 9.47, 22.916], [7.504, 7.788, 17.264], [7.404, 5.96, 19.225], [7.73, 2.43, 19.281], [4.758, 4.568, 17.653], [6.65, 5.972, 22.918], [5.298, 9.564, 19.134], [8.745, 2.769, 15.42], [1.722, 7.72, 21.099], [9.465, 9.475, 22.866], [9.462, 5.979, 22.873], [10.464, 0.676, 16.894], [0.007, 2.404, 18.875], [5.502, 0.722, 22.487], [4.252, 4.229, 20.906], [8.094, 5.976, 21.397], [7.834, 9.45, 19.212], [6.458, 7.846, 18.983], [4.252, 0.722, 20.901], [6.978, 4.224, 21.103], [8.834, 5.976, 17.489], [6.977, 0.724, 21.102], [2.411, 5.982, 19.269], [4.208, 5.982, 22.864], [7.602, 4.093, 17.432], [2.248, 4.283, 17.449], [5.506, 4.224, 22.49], [6.497, 0.659, 18.738], [6.976, 7.724, 21.105], [6.256, 4.018, 18.879], [1.725, 0.722, 21.099], [9.504, 0.724, 20.912], [9.464, 2.474, 22.868], [6.651, 9.474, 22.919], [1.723, 4.226, 21.093], [2.84, 9.472, 21.383], [4.209, 9.475, 22.856], [1.249, 0.692, 18.702], [3.866, 9.274, 17.703], [0.26, 0.722, 22.494], [9.504, 4.226, 20.914], [5.502, 7.723, 22.491], [2.259, 7.881, 17.504], [0.26, 4.223, 22.494], [8.294, 5.878, 15.568], [0.258, 7.721, 22.497], [2.085, 2.455, 15.833], [1.406, 5.969, 22.917], [10.489, 9.547, 18.809], [1.407, 2.476, 22.91], [6.896, 1.032, 14.575], [2.479, 2.494, 19.249], [9.022, 2.468, 17.486], [2.843, 5.974, 21.385], [8.092, 9.474, 21.395], [4.21, 2.474, 22.855], [0.959, 4.245, 18.982], [6.651, 2.473, 22.914], [7.943, 0.743, 17.331], [5.546, 0.035, 16.861], [8.094, 2.473, 21.393], [0.909, 7.748, 18.958], [2.841, 2.475, 21.381], [4.797, 7.303, 18.111], [5.252, 2.251, 18.638], [9.505, 7.721, 20.913], [10.351, 5.968, 19.067], [3.327, 6.086, 17.331], [9.057, 9.453, 17.204], [4.252, 7.722, 20.903], [7.122, 7.447, 14.968], [8.065, 7.063, 8.88], [10.172, 4.318, 17.17], [7.491, 4.214, 15.512], [1.132, 0.844, 14.877], [5.563, 6.67, 13.631], [4.789, 1.042, 11.934], [4.906, 2.31, 15.801], [1.98, 9.419, 15.162], [2.285, 6.038, 15.624], [2.466, 9.472, 19.346], [1.152, 4.321, 15.5], [4.217, 3.149, 10.381], [1.306, 7.732, 15.843], [8.889, 9.509, 13.025], [2.886, 0.606, 17.468]]}, "structure_after_r2SCAN": {"cell_angstrom": [10.5, 10.5, 28.0], "elements": "O O O O Si Si O Si Si Si Si O O Si O O O O Si O O O Si O O O Si Si O Si Si Si Si O O O O Si O O O Si O Si O O O O Si O O O O O O Si Si O Si O O O O O Si O O O O Si O O Hf O O O O O O O O O O O O O O Hf O Hf O Hf O O Hf O O O O O Hf Hf O Hf O O O O O Hf O Hf Hf Hf O Hf O Hf O Hf O O O O O O Hf Hf Hf O Hf O O O Hf Hf Hf O O O O Hf Hf O Lu Li O Li Lu O O O O O O Lu Li Li Lu O", "tags": "1110011010111111010010010010010001010111011110111000001101001110101001011121111211222112221122121211212122222221122212121212111222121121211211121111111111111111", "positions_angstrom": [[1.483, 4.756, 11.075], [9.008, 7.22, 10.411], [1.02, 3.5, 13.4], [1.158, 9.436, 7.159], [10.282, 9.322, 7.965], [8.111, 6.42, 11.562], [7.4, 0.007, 11.726], [3.871, 9.848, 6.473], [1.236, 3.347, 11.863], [7.702, 5.45, 6.424], [4.054, 0.074, 9.351], [4.358, 6.875, 10.981], [0.994, 6.974, 9.86], [3.369, 8.993, 14.511], [5.558, 8.847, 12.242], [10.283, 2.802, 11.276], [6.388, 6.367, 6.225], [2.058, 0.562, 12.939], [8.786, 3.986, 8.818], [4.925, 8.612, 6.303], [10.209, 4.712, 9.071], [4.45, 1.598, 8.794], [5.206, 7.167, 6.986], [9.459, 0.76, 13.777], [5.641, 7.363, 8.551], [8.546, 9.056, 5.385], [4.659, 7.51, 12.518], [4.771, 2.083, 7.281], [7.656, 3.997, 5.69], [1.091, 5.372, 9.661], [1.164, 9.407, 5.547], [3.706, 4.853, 7.881], [9.131, 0.048, 5.788], [4.796, 4.949, 9.147], [3.899, 6.18, 6.946], [8.054, 3.419, 10.125], [9.299, 10.493, 7.418], [8.81, 3.419, 11.606], [4.318, 10.348, 14.347], [4.161, 8.181, 15.678], [9.624, 7.906, 7.504], [5.333, 0.741, 15.272], [3.293, 8.134, 13.118], [8.173, 1.706, 14.074], [5.431, 9.975, 9.92], [0.422, 7.996, 5.139], [2.846, 0.132, 10.399], [6.825, 6.109, 10.54], [5.375, 6.353, 9.87], [3.931, 3.467, 7.049], [6.352, 2.299, 7.149], [4.395, 0.877, 6.238], [0.125, 0.099, 5.081], [2.744, 9.601, 5.288], [8.434, 8.949, 15.078], [3.039, 0.969, 11.812], [9.46, 7.758, 5.869], [0.031, 8.552, 12.055], [7.792, 2.586, 6.495], [8.871, 6.288, 5.649], [8.834, 5.023, 11.94], [7.958, 2.682, 12.744], [7.918, 7.363, 12.81], [8.246, 1.367, 5.506], [5.852, 10.256, 11.516], [8.867, 2.793, 7.707], [2.624, 2.54, 11.369], [2.251, 5.004, 8.58], [7.91, 5.144, 8.03], [10.466, 8.031, 10.582], [3.472, 9.816, 8.061], [10.399, 9.304, 9.541], [3.394, 2.508, 17.164], [9.949, 7.46, 17.045], [1.191, 9.302, 22.747], [7.327, 7.629, 17.123], [7.211, 5.795, 19.063], [7.539, 2.267, 19.118], [4.581, 4.408, 17.504], [6.434, 5.803, 22.75], [5.11, 9.401, 18.965], [8.596, 2.658, 15.295], [1.506, 7.551, 20.931], [9.249, 9.306, 22.698], [9.246, 5.81, 22.705], [10.315, 0.503, 16.747], [-0.174, 2.238, 18.728], [5.286, 0.554, 22.319], [4.036, 4.061, 20.737], [7.878, 5.807, 21.228], [7.646, 9.285, 19.042], [6.254, 7.682, 18.831], [4.036, 0.554, 20.732], [6.762, 4.056, 20.934], [8.644, 5.82, 17.358], [6.761, 0.555, 20.934], [2.22, 5.839, 19.107], [3.992, 5.814, 22.696], [7.414, 3.932, 17.284], [2.066, 4.138, 17.307], [5.29, 4.055, 22.322], [6.314, 0.498, 18.578], [6.76, 7.555, 20.937], [6.071, 3.85, 18.731], [1.509, 0.554, 20.93], [9.288, 0.555, 20.744], [9.248, 2.305, 22.699], [6.435, 9.305, 22.75], [1.507, 4.057, 20.925], [2.624, 9.303, 21.214], [3.993, 9.306, 22.687], [1.085, 0.531, 18.544], [3.687, 9.125, 17.536], [0.044, 0.553, 22.325], [9.287, 4.057, 20.745], [5.286, 7.554, 22.323], [2.092, 7.725, 17.323], [0.044, 4.054, 22.326], [8.106, 5.73, 15.43], [0.041, 7.552, 22.329], [1.942, 2.334, 15.681], [1.19, 5.8, 22.748], [10.313, 9.389, 18.68], [1.191, 2.307, 22.742], [6.759, 0.932, 14.42], [2.295, 2.329, 19.076], [8.835, 2.318, 17.362], [2.627, 5.805, 21.217], [7.876, 9.305, 21.226], [3.993, 2.306, 22.686], [0.769, 4.083, 18.834], [6.435, 2.305, 22.746], [7.782, 0.591, 17.179], [5.393, -0.097, 16.7], [7.878, 2.305, 21.225], [0.74, 7.581, 18.791], [2.625, 2.306, 21.212], [4.617, 7.138, 17.932], [5.073, 2.088, 18.478], [9.289, 7.552, 20.744], [10.162, 5.807, 18.924], [3.147, 5.926, 17.18], [8.89, 9.305, 17.112], [4.036, 7.553, 20.734], [6.945, 7.336, 14.888], [8.001, 7.068, 8.879], [9.981, 4.165, 17.042], [7.303, 4.069, 15.399], [0.991, 0.71, 14.794], [5.441, 6.536, 13.485], [4.723, 0.981, 11.865], [4.759, 2.188, 15.648], [1.87, 9.287, 15.027], [2.124, 5.888, 15.456], [2.29, 9.308, 19.168], [0.958, 4.188, 15.373], [4.318, 3.032, 10.498], [1.166, 7.585, 15.668], [8.791, 9.388, 12.981], [2.717, 0.455, 17.297]]}, "run_times": ["melt and quench of 2 cells with the learned potential PET-MAD, 64 runs (160 atoms): 1,886 to 5,383 s each on 4 vCPUs (AMD EPYC, Intel Xeon).", "r²SCAN relaxation, 128 runs (160 atoms): 102 to 1,441 s each on 16 vCPUs (AMD EPYC, Intel Xeon).", "HSE06 single point, 4 runs (160 atoms): 375 to 519 s each on 16 vCPUs (AMD EPYC)."]}